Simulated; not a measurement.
{"formula": "HfTiAg2", "space_group": "P4mm", "property": "magnetic ground state among collinear orders", "method": {"name": "r²SCAN", "program": "dft", "known_error": "On metals with no moment on V to Ni or in an f shell in our tests, it told rightly whether a magnet has a net moment or is an antiferromagnet in 4 of 7, gave moments to 7 of 18 that have no magnetic order, and made weak magnets' moments several times too large. Its competing phases and elements may have used any of our builds. Put on one zero, their energies agreed within 0.13 meV per atom in nine of ten, but about one magnetic run in fifty ended in another state."}, "notes": ["The moments are spins alone, and a site's is that within a sphere whose radius is about 0.4 of its atom's shortest bond.", "The values with spin–orbit coupling rest on a further run, with no atom moved and the spins started along c. All the others leave it out."], "caution": "Some of these results are doubtful; see the notes after them.", "structure": {"cell": {"a": 3.36, "c": 6.436}, "sites": [["Hf", "1a", 0, 0, 0], ["Ti", "1b", 0.5, 0.5, 0.2709], ["Ag", "1a", 0, 0, 0.5018], ["Ag", "1b", 0.5, 0.5, 0.7425]], "relaxed_in": "r²SCAN", "starting_structure": "a calculated one from the Open Quantum Materials Database"}, "values": {"magnetic_order": "antiferromagnetic", "kind_of_order_is_decided_in_this_method": true, "net_moment_μB_per_formula_unit": 0.0, "site_moments_μB": {"Ti": [0.67, -0.67]}, "with_spin_orbit": {"sizes_of_spin_moments_μB": {"Ti": 0.67}}, "without_it_on_the_same_k_points": {"sizes_of_spin_moments_μB": {"Ti": 0.68}}, "list_of_orders": [{"order": "the ground state's order (spins opposed in all of the Ti–Ti pairs at 3.35 Å and all at 6.45 Å)", "energy_meV_per_magnetic_atom": -9.0}, {"order": "spins opposed in all of the Ti–Ti pairs at 3.35 Å and none at 6.45 Å", "energy_meV_per_magnetic_atom": -7.6}, {"order": "no moments", "energy_meV_per_magnetic_atom": 0}]}, "ground_state": {"method": "r²SCAN", "program": "dft", "energy_above_hull_meV_per_atom": 17}, "notes_on_the_results": {"notes": ["By their coarse meshes of k-points, the list's energies can be several meV off.", "Spins are opposed in all of the Ti–Ti pairs at 3.36 Å and in none at 4.75 Å. The spins form alternating (111) layers, 2.2 Å apart. Only some starts reach its moments, and DFT often gives such a metal moments that the real one lacks, so this one's may not be real.", "This is the lowest state found from nine collinear starts. The list's distances and energies, per Ti, are from rougher runs with fewer k-points, on the structure relaxed from parallel spins. With the two compared states relaxed and with the full k-points, this state lies 8.9 meV per Ti below the state without moments."]}}